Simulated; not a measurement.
{"property": "the formation energy and dipole of a step, from a vicinal face", "crystal": "NiAl, in the B2 structure", "terrace": "Al-ended (100)", "step": "the step along [010]", "vicinal_face": "(501)", "PBEsol_sizes_ang": {"terraces' width": 14.31, "step's period": 2.86, "step's height": 2.86}, "series": ["The step along [010] on Al-ended NiAl(100), by the terraces' width", "The step along [010] between Al-ended (100) terraces, on the (501) faces of B2 crystals, by the crystal"], "method": "Plane-wave PAW DFT in VASP 6.6.1, in r²SCAN+rVV10, PBEsol, RPBE and LDA, with the datasets Al and Ni (made for PBE), a cutoff of 400 eV and 0.3 eV of first-order Methfessel–Paxton smearing, from which the energies are extrapolated to none. In rVV10, b is 11.95. PBEsol relaxed the atoms, keeping their symmetry, until no force passed 0.009 eV/Å, with rough real-space projectors and 18 k-points in the whole zone. Each method's energy is a single point on that structure, stretched to the method's own bulk lattice, on 96 k-points in PBEsol and as dense a mesh in the others. Each slab's energy includes a small correction for the truncation of its Ewald sum. The runs have no spin. There is no spin–orbit, zero-point or thermal term. No reconstruction was tried, though some real faces and edges have one.", "definitions": "A vicinal face is a regular staircase of terraces and steps, each one layer high. The step's energy is the face's energy less that of its terraces, for each period or length of step, so it includes the steps' interaction at this spacing. The terraces' part is read from a straight line through the energies of relaxed flat slabs of 3 to 9 layers, whose single points have 1600 k-points, at as many Ni atoms for the area projected on the terrace. That fit, and the mean that gives the terrace's work function, weight the thicker slabs more. The edge can end at different rows of atoms, and 2 such endings are given, from the lowest in PBEsol up. Each is the one that lacks fewest neighbours for its composition, of those in which each of the layer's planes ends in a whole row. Compositions that are off by 1.5 atoms or more in each period weren't tried, nor edges with a singly bonded atom. No edge with partly filled rows or swapped atoms was tried. An edge with more or less Al has an energy that depends on the chemical potentials. It's given midway between the limits that the pure elements set at 0 K, and at each limit, though other compounds may narrow that range. This terrace's planes have each element in turn, and a layer is one of each. Its surface energy is given at the midway potentials too, where its other ending may be the lower. The dipole is the fall in the work function from the flat terrace's, times the face's area for each period of step and the vacuum's permittivity, and is positive with its positive end outward. Each slab was cut from the bulk crystal with a centre of inversion, so that its two faces are alike, and no atom is held. Lengths are in Å, and atoms are listed from the outermost in. Neighbours are those within 2.98 Å as cut. An atom's move and the mean change in its distances to them are from the slab as cut. Its d centre is the mean energy of its filled d states, relative to the Fermi level.", "known_errors": "This method missed our check against 13 measured step energies, some of which are free energies at high temperature. r²SCAN+rVV10's median error was 17% (PBEsol 11%, LDA 14%, RPBE 41%), within our mark of 20%, but only 61% of clearly different pairs came in the right order, where we asked for 80%. Its eight values on Cu, Ag, Pt and Pb were all within 20%, and two on TiN(100) within 31%. On Nb(110) it was five times the measured value, whose surface probably held oxygen. Its dipoles were 28% under the measured one on Cu(111), and 76% under on Pt(111). In PBEsol tests, steps' energies on Cu(111), Cu(100), Ru(0001), Mo(110) and Ir(111) stayed within ±1.5% in slabs 16 to 24 Å thick. Al's were up to 17% higher at 18 Å than at 24 Å with a denser k-mesh and wider smearing, and their dipoles were up to 3.5 times as large, or of the other sign. From 24 to 36 Å, four of Al's then stayed within ±3%, though their dipoles still moved by 10 to 28%. One on Ir(110) varied by ±9% from 18 to 30 Å, one on Pb(100) by ±10% from 18 to 24 Å, and one on Pb(111) by ±13% from 18 to 36 Å. On wide terraces of Cu and Ag, a k-mesh 1.7 times as dense each way moved them by 1 to 3%. Relaxing in each method moved those on Cu, Ru, Mo and TiN(100) by at most 0.5%. None of 13 steps found a lower structure when shaken in a cell twice as long.", "endings": [{"ending": "the first, in which the atom with fewest neighbours is Al, with 8, and each period has 0.5 fewer Al atoms than the crystal and its terraces would have", "step_energy_meV_per_period": {"r²SCAN+rVV10": 52, "PBEsol": 25, "RPBE": -83, "LDA": 39}, "step_energy_meV_per_ang": {"r²SCAN+rVV10": 18.0, "PBEsol": 8.6, "RPBE": -28.4, "LDA": 13.8}, "agreement": "The methods disagree on its sign.", "step_energy_at_the_Ni-rich_limit_meV_per_period": {"r²SCAN+rVV10": -293, "PBEsol": -315, "RPBE": -405, "LDA": -316}, "step_energy_at_the_Al-rich_limit_meV_per_period": {"r²SCAN+rVV10": 396, "PBEsol": 364, "RPBE": 239, "LDA": 394}, "changes_in_PBEsol's_energy_per_period_in_numerical_checks": {"a slab about 13 Å thick in place of 18": "-10 meV (41%)", "a k-mesh about 1.25 times as coarse each way": "-7 meV (30%)", "the two flat slabs of the nearest thicknesses in place of the line through all": "-1 meV (3%)"}, "trial_with_spin": "In r²SCAN+rVV10, on the relaxation's k-mesh and begun with 1 μB on each transition-metal atom, the thinner slab kept no moment over 0.05 μB.", "vicinal_face's_surface_energy_J_per_m2": {"r²SCAN+rVV10": 2.338, "PBEsol": 2.143, "RPBE": 1.823, "LDA": 2.199}, "vicinal_face's_work_function_eV": {"r²SCAN+rVV10": 4.21, "PBEsol": 4.17, "RPBE": 4.03, "LDA": 4.3}, "step_dipole_debye_per_period": {"r²SCAN+rVV10": -0.164, "PBEsol": -0.147, "RPBE": -0.148, "LDA": -0.15}, "change_in_PBEsol's_dipole_on_the_thinner_slab": "+0.032 debye (22%)", "in_PBEsol": {"missing_neighbours_per_period_beyond_the_terraces'": 2.0, "fall_in_the_step's_energy_by_relaxation_meV_per_period": 112, "slab": {"face": "(501)", "atoms": {"Al": 33, "Ni": 29}, "thickness_in_the_terrace's_layers": 5.8, "cell_ang": [[2.863, 0.0, 0.0], [0.0, 14.598, 0.0], [0.0, 0.0, 30.0]], "upper_face's_atoms_that_lack_neighbours": ["Al at 1.43 8.46 23.90; 8 neighbours; moved by +0.00 +0.04 -0.08; bonds -1.2%", "Al at 1.43 5.62 23.38; 9 neighbours; moved by +0.00 +0.00 -0.04; bonds -0.9%", "Al at 1.43 2.82 22.81; 9 neighbours; moved by +0.00 +0.01 -0.05; bonds -1.1%", "Ni at 0.00 9.97 22.76; 10 neighbours; moved by +0.00 -0.14 -0.10; bonds -2.5%; d centre -2.15 eV", "Ni at 0.00 7.24 22.30; 13 neighbours; moved by +0.00 -0.06 +0.01; bonds -0.4%; d centre -2.43 eV", "Al at 1.43 0.01 22.28; 9 neighbours; moved by +0.00 +0.01 -0.02; bonds -1.1%", "Al at 1.43 11.72 21.90; 11 neighbours; moved by +0.00 -0.07 +0.16; bonds +0.6%", "Ni at 0.00 4.49 21.78; 13 neighbours; moved by +0.00 +0.00 +0.04; bonds -0.1%; d centre -2.44 eV", "Ni at 0.00 1.66 21.22; 13 neighbours; moved by +0.00 -0.02 +0.04; bonds -0.1%; d centre -2.43 eV", "Ni at 0.00 13.40 20.76; 13 neighbours; moved by +0.00 -0.07 +0.14; bonds +0.5%; d centre -2.38 eV"]}}}, {"ending": "the second, in which the atom with fewest neighbours is Al, with 6, and each period has 0.5 more Al atoms than the crystal and its terraces would have", "step_energy_meV_per_period": {"r²SCAN+rVV10": 562, "PBEsol": 535, "RPBE": 432, "LDA": 545}, "step_energy_meV_per_ang": {"r²SCAN+rVV10": 196.8, "PBEsol": 186.7, "RPBE": 148.1, "LDA": 191.9}, "agreement": "The methods agree on its sign, and their range is 25% of their mean.", "step_energy_at_the_Ni-rich_limit_meV_per_period": {"r²SCAN+rVV10": 907, "PBEsol": 874, "RPBE": 754, "LDA": 899}, "step_energy_at_the_Al-rich_limit_meV_per_period": {"r²SCAN+rVV10": 218, "PBEsol": 195, "RPBE": 110, "LDA": 190}, "changes_in_PBEsol's_energy_per_period_in_numerical_checks": {"a slab about 13 Å thick in place of 18": "-36 meV (7%)", "a k-mesh about 1.25 times as coarse each way": "-5 meV (1%)", "the two flat slabs of the nearest thicknesses in place of the line through all": "-1 meV (0%)"}, "trial_with_spin": "In r²SCAN+rVV10, on the relaxation's k-mesh and begun with 1 μB on each transition-metal atom, the thinner slab kept no moment over 0.05 μB.", "vicinal_face's_surface_energy_J_per_m2": {"r²SCAN+rVV10": 2.534, "PBEsol": 2.339, "RPBE": 2.013, "LDA": 2.396}, "vicinal_face's_work_function_eV": {"r²SCAN+rVV10": 4.16, "PBEsol": 4.1, "RPBE": 3.99, "LDA": 4.22}, "step_dipole_debye_per_period": {"r²SCAN+rVV10": -0.104, "PBEsol": -0.07, "RPBE": -0.091, "LDA": -0.068}, "change_in_PBEsol's_dipole_on_the_thinner_slab": "+0.013 debye (19%)", "in_PBEsol": {"missing_neighbours_per_period_beyond_the_terraces'": 6.0, "fall_in_the_step's_energy_by_relaxation_meV_per_period": 169, "slab": {"face": "(501)", "atoms": {"Al": 34, "Ni": 28}, "thickness_in_the_terrace's_layers": 5.6, "cell_ang": [[2.863, 0.0, 0.0], [0.0, 14.598, 0.0], [0.0, 0.0, 30.5]], "upper_face's_atoms_that_lack_neighbours": ["Al at 1.43 10.59 24.14; 6 neighbours; moved by +0.00 +0.76 -0.37; bonds +3.0%", "Al at 1.43 7.19 23.93; 9 neighbours; moved by +0.00 +0.17 -0.02; bonds +1.6%", "Al at 1.43 4.23 23.34; 9 neighbours; moved by +0.00 +0.02 -0.05; bonds -0.3%", "Ni at 0.00 8.83 22.91; 12 neighbours; moved by +0.00 +0.13 +0.08; bonds +1.5%; d centre -2.26 eV", "Al at 1.43 1.33 22.79; 9 neighbours; moved by +0.00 -0.08 -0.04; bonds -0.5%", "Al at 1.43 12.93 22.41; 9 neighbours; moved by +0.00 -0.27 +0.15; bonds +1.3%", "Ni at 0.00 5.94 22.38; 13 neighbours; moved by +0.00 +0.04 +0.11; bonds +0.9%; d centre -2.39 eV", "Ni at 0.00 3.02 21.79; 13 neighbours; moved by +0.00 -0.07 +0.08; bonds +0.7%; d centre -2.41 eV", "Al at 1.43 10.35 21.55; 12 neighbours; moved by +0.00 -0.04 -0.16; bonds -2.0%", "Ni at 0.00 0.06 21.34; 13 neighbours; moved by +0.00 -0.22 +0.20; bonds +1.5%; d centre -2.34 eV", "Ni at 0.00 12.06 20.51; 13 neighbours; moved by +0.00 -0.01 -0.08; bonds -0.5%; d centre -2.32 eV"]}}}], "terrace's_surface_energy_J_per_m2": {"r²SCAN+rVV10": 2.364, "PBEsol": 2.176, "RPBE": 1.891, "LDA": 2.227}, "terrace's_work_function_eV": {"r²SCAN+rVV10": 4.06, "PBEsol": 4.04, "RPBE": 3.91, "LDA": 4.16}, "crystal's_formation_energy_eV_per_formula_unit": {"r²SCAN+rVV10": -1.38, "PBEsol": -1.36, "RPBE": -1.29, "LDA": -1.42}, "bulk_lattices_ang": {"r²SCAN+rVV10": {"a": 2.857}, "PBEsol": {"a": 2.863}, "RPBE": {"a": 2.916}, "LDA": {"a": 2.837}}, "doubts": ["Some of these results are doubtful; see the notes after them."], "notes_on_the_results": {"doubts": ["Of the first ending: A numerical check moves PBEsol's 25 meV by 10 meV, so the values may be off by about as much.", "Of the second ending: A distance between neighbours changes by 19% as the (501) slab relaxes, so its energy may include a rearrangement that the flat slabs can't make.", "The energy is negative in RPBE, by which the unreconstructed terrace may be unstable against forming steps."]}, "run_times": ["r²SCAN+rVV10 fit of a bulk lattice, in VASP, 3 runs (1 to 2 atoms): 113 to 470 s each on 16 vCPUs (AMD EPYC).", "PBEsol fit of a bulk lattice, in VASP, 3 runs (1 to 2 atoms): 15 to 123 s each on 16 vCPUs (AMD EPYC).", "RPBE fit of a bulk lattice, in VASP, 3 runs (1 to 2 atoms): 18 to 62 s each on 16 vCPUs (AMD EPYC, Intel Xeon).", "LDA fit of a bulk lattice, in VASP, 3 runs (1 to 2 atoms): 18 to 122 s each on 16 vCPUs (AMD EPYC).", "PBEsol relaxation of a slab, in VASP, 4 runs (46 to 62 atoms): 581 to 2,804 s each on 32 vCPUs (AMD EPYC).", "r²SCAN+rVV10 single point of a slab, in VASP, 4 runs (46 to 62 atoms): 537 to 4,711 s each on 32 vCPUs (AMD EPYC, Intel Xeon).", "PBEsol relaxation of a slab, in VASP, 7 runs (7 to 19 atoms): 84 to 650 s each on 16 vCPUs (AMD EPYC, Intel Xeon).", "r²SCAN+rVV10 single point of a slab, in VASP, 7 runs (7 to 19 atoms): 355 to 1,929 s each on 16 vCPUs (AMD EPYC, Intel Xeon).", "PBEsol single point of a slab, in VASP, 6 runs (46 to 62 atoms): 595 to 1,654 s each on 32 vCPUs (AMD EPYC, Intel Xeon).", "PBEsol single point of a slab, in VASP, 7 runs (7 to 19 atoms): 94 to 807 s each on 16 vCPUs (AMD EPYC).", "RPBE single point of a slab, in VASP, 2 runs (62 atoms): 1,503 to 3,053 s each on 32 vCPUs (Intel Xeon).", "RPBE single point of a slab, in VASP, 7 runs (7 to 19 atoms): 76 to 851 s each on 16 vCPUs (AMD EPYC).", "LDA single point of a slab, in VASP, 2 runs (62 atoms): 1,781 to 1,879 s each on 32 vCPUs (AMD EPYC, Intel Xeon).", "LDA single point of a slab, in VASP, 7 runs (7 to 19 atoms): 82 to 6,481 s each on 16 vCPUs (AMD EPYC)."]}